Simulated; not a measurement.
{"title": "On fluorinated monoclinic HfO₂(-111), with 18.3 F per nm², Al(CH₃)₃ hands one CH₃ to one Hf atom, and leaves with one of the surface's halogen atoms", "sort": "barrier of a ligand exchange", "process": "A model of a step in thermal atomic layer etching. Materials and reagents are varied systematically, so this pair needn't be a known or workable etch.", "equation": "F* + Al(CH₃)₃ → CH₃* + AlF(CH₃)₂", "notation": "A star marks what is bound to the surface. Each gas is the one written molecule, though some would condense or form dimers, as those of Al and Ga do strongly.", "surface": "fluorinated monoclinic HfO₂(-111), with 18.3 F per nm². The reacting atom is one of the top Hf atoms, chosen for its bonds to F. It starts with 5 F and 3 O as neighbours, of which 1 F is terminal. Only paths that hand the ligand to that atom were searched.", "series": [{"series": "On fluorides and fluorinated surfaces, Al(CH₃)₃ hands one CH₃ to a metal atom, and leaves with one of the surface's halogen atoms", "what_changes": "the surface", "here": "fluorinated monoclinic HfO₂(-111), with 18.3 F per nm²"}, {"series": "On surfaces of HfO₂ that end in a halide, Al(CH₃)₃ hands one CH₃ to a metal atom, and leaves with one of the surface's halogen atoms", "what_changes": "the face or the site", "here": "fluorinated monoclinic HfO₂(-111), with 18.3 F per nm²"}, {"series": "On fluorinated monoclinic HfO₂(-111), with 18.3 F per nm², a reagent hands one CH₃ to one Hf atom, and leaves with one of the surface's halogen atoms", "what_changes": "the reagent", "here": "Al(CH₃)₃"}, {"series": "On fluorinated monoclinic HfO₂(-111), with 18.3 F per nm², M(CH₃)₃ hands one CH₃ to one Hf atom, and leaves with one of the surface's halogen atoms", "what_changes": "the central atom M", "here": "Al"}, {"series": "On fluorinated monoclinic HfO₂(-111), with 18.3 F per nm², a compound of Al hands one CH₃ to one Hf atom, and leaves with one of the surface's halogen atoms", "what_changes": "the ligands that stay", "here": "Al(CH₃)₃"}, {"series": "On fluorinated monoclinic HfO₂(-111), with 18.3 F per nm², Al(CH₃)₂L hands one L to one Hf atom, and leaves with one of the surface's halogen atoms", "what_changes": "the ligand L", "here": "CH₃"}, {"series": "On fluorinated monoclinic HfO₂(-111), with 18.3 F per nm², Al(CH₃)₃ hands one CH₃ after another to one Hf atom", "what_changes": "the number that the atom has already", "here": 0}, {"series": "On fluorinated monoclinic HfO₂(-111), with 18.3 F per nm², AlL₃ hands one L to one Hf atom, and leaves with one of the surface's halogen atoms", "what_changes": "the ligand L", "here": "CH₃"}], "method": {"slab": "The slab was cut from the bulk crystal, with 3 trilayers, of which the lowest is held. Some of the top layer's O were each exchanged for two F, at places that were sought with the learned potential PET-MAD and ranked in r²SCAN+rVV10. That layer is an oxyfluoride, with about a quarter of the F below the surface. Its back has the same ending, which is held too. For this record DFT relaxed all but the 48 held atoms of the slab's 132 (Hf₃₆O₄₈F₄₈), in a periodic cell of 11.87 by 12.09 Å at 114° (1.31 nm²) that is 27.5 Å high.", "dft": "Plane-wave PAW DFT, with a cutoff of 570 eV (around which the plane waves fade out), the Γ point alone, Gaussian smearing of 0.02 eV and a dipole correction. Each gas is one molecule in a box, at the same cutoff. Structures were converged on r²SCAN+rVV10's own forces, to 0.03 eV/Å unless a doubt says otherwise, by our optimiser, in which a learned potential only chooses the next point. Each energy is then a single point with a search for lower electronic states, magnetic ones included. The values in HSE06-D3(BJ), rev-vdW-DF2, RPBE and ωB97M-V are such single points on r²SCAN+rVV10's structures, and not those methods' own minima or saddles. RPBE has no dispersion term, so can put a state that dispersion binds, as it does a large adsorbed molecule, far too high.", "search": "Paths were searched with the potential PET-MAD (PET-MAD-S 1.6, learned from r²SCAN without spin), with D3(BJ) added. From 45 choices of reacting atoms it relaxed 310 poses with the bonds half made, tried to climb from 61 of them to saddles, and drove the bonds from 20 other starts, and found 36 paths, repeats included. The choices were of these sorts: Al goes to a terminal F of the same Hf atom; Al goes to a terminal F that isn't bonded to that Hf atom; Al goes to a bridging F of the same Hf atom; Al goes to a bridging F that isn't bonded to that Hf atom. 3 of the lowest paths were then tried in DFT. The record gives one that runs downhill from the gas if there is one, and otherwise the lowest, preferring those without side reactions. Each saddle has a negative curvature in DFT, and was followed down on both sides. A lower path, or another reaction altogether, may exist. Any barrier between the gas and the path's start wasn't searched for in DFT. Where a path's products lie above its saddle, it was ranked mostly by their energy in the potential. The potential also searched for deeper bound states, from about 30 starts in which the ligand had already passed. DFT relaxed the adsorbed complex from a given start, which came from a separate calculation of this gas's adsorption anywhere on this face.", "zero_point_terms": "They are harmonic, from the vibrations of 15 atoms at and around the reacting bonds, with all the others held.", "warnings": "The optimiser's points go through the program's interface for dynamics, which can warn of a trajectory's energy whenever the search jumps to an unrelated structure. A real change of electronic state at a given structure shows against its single point, and is then listed as a doubt."}, "known_errors": ["This sort missed our check against the temperatures at which chlorosilanes begin to exchange Cl for F on fluoride powders, which tests only an order. Over 14 cases, the path's highest point over the free reagent in r²SCAN+rVV10 put 16 of 22 like pairs (73%) in the measured order, where the mark was 75% and chance gives 50%. No other reagent or sort of surface was tested. Si(CH₃)₄, which doesn't react, lay above SiCl₄ on 5 of the 5 fluorides that have both values, where the mark was 5 of 6. No single step's measured barrier was found.", "A search with twice the effort and another seed led DFT to a highest saddle or a product over 0.1 eV lower in 8 of 28 repeated cases (by up to 1.19 eV), and to another sort of outcome in 3. On bare oxides alone, it found a lower one in 4 of 7. A finer k-mesh changed 14 cases' energies by 0.003 eV on average (0.4% of their mean size), and by at most 0.01.", "Molecules and crystals passed our check of the changes between like cases, against measured or tabulated enthalpies, which include the vibrations that these energies lack. r²SCAN+rVV10's mean errors, with their shares of the enthalpies' mean size, were 0.17 eV (5%) for 19 sublimations of halides, 0.10 eV (9%) for 13 gaseous dimers and adducts, 0.31 eV (33%) for 9 gas reactions that each exchange two to four F for Cl (half of it from InF₃ alone) and 0.33 eV (35%) for 4 reactions that form gaseous acetylacetonates. In the first two groups its values mostly lie above the enthalpies. On r²SCAN+rVV10's structures the four shares were 4, 8, 50 and 52% in HSE06-D3(BJ); 11, 10, 39 and 46% in rev-vdW-DF2; 43, 42, 41 and 53% in RPBE; 4, 5, 35 and 24% in ωB97M-V.", "Energies are electronic ones, extrapolated to no smearing, with no zero-point, thermal or entropy terms and no spin–orbit coupling. They hold for this slab and coverage, and the slab's size wasn't varied for this case."], "doubts": ["Some of these results are doubtful; see the notes after them."], "reacting_bonds": {"site_and_mechanism": "Al goes to a terminal F of the same Hf atom", "bonds_to_form": ["C142–Hf112", "Al133–F131"], "bonds_to_break": ["Al133–C142"], "bonds_free_to_break_or_stay": ["F131–Hf112"]}, "outcome": "One saddle was found on the path. This path's largest rise is from the path's end to the products apart. Off this path, a larger rise is the leaving molecule's desorption (with any later settling of the surface), after the exchange, from the most strongly bound state that a separate search found.", "values": [{"quantity": "barrier", "definition": "The energy of the saddle less that of the adsorbed complex. The path itself starts 0.12 eV above the latter, and no barrier between those two was calculated. Each method takes its own largest such value, among the sound states that it calculated, so in rev-vdW-DF2 and RPBE it's from the path's start to the saddle.", "eV": {"r²SCAN+rVV10": 0.48, "HSE06-D3(BJ)": 0.45, "rev-vdW-DF2": 0.35, "RPBE": 0.6, "ωB97M-V": 0.5}, "agreement": "The slab's 4 methods with dispersion span 0.15 eV, or 31% of r²SCAN+rVV10's value.", "zero_point_term_to_add_eV": {"r²SCAN+rVV10": -0.03}}, {"quantity": "saddle's energy from the gas", "definition": "The energy of the saddle less that of the reactants apart. It's negative where the saddle lies below the gas's level.", "eV": {"r²SCAN+rVV10": -0.44, "HSE06-D3(BJ)": -0.51, "rev-vdW-DF2": -0.26, "RPBE": 0.7, "ωB97M-V": -0.45}, "agreement": "The slab's 4 methods with dispersion agree on the sign, and span 0.25 eV, or 57% of r²SCAN+rVV10's value. RPBE, without dispersion, has the opposite sign to r²SCAN+rVV10.", "zero_point_term_to_add_eV": {"r²SCAN+rVV10": 0.09}}, {"quantity": "reverse barrier", "definition": "The energy of the saddle less that of the path's end.", "eV": {"r²SCAN+rVV10": 0.83, "HSE06-D3(BJ)": 0.98, "rev-vdW-DF2": 0.93, "RPBE": 1.47, "ωB97M-V": 0.76}, "agreement": "The slab's 4 methods with dispersion span 0.22 eV, or 27% of r²SCAN+rVV10's value.", "zero_point_term_to_add_eV": {"r²SCAN+rVV10": 0.0}}, {"quantity": "largest rise", "definition": "Each method's own largest rise from one state to a later one, between the reactants and the products, among the path's states that it calculated. In r²SCAN+rVV10 it's from the path's end to the products apart.", "eV": {"r²SCAN+rVV10": 1.5, "HSE06-D3(BJ)": 1.66, "rev-vdW-DF2": 1.41, "RPBE": 1.17, "ωB97M-V": 1.39}, "agreement": "The slab's 4 methods with dispersion span 0.27 eV, or 18% of r²SCAN+rVV10's value.", "zero_point_term_to_add_eV": {"r²SCAN+rVV10": -0.06}}, {"quantity": "adsorption energy", "definition": "The energy of the adsorbed complex less that of the reactants apart. It's negative where the gas binds. That state is a chemically bound adduct, with Al133–F126 formed.", "eV": {"r²SCAN+rVV10": -0.92, "HSE06-D3(BJ)": -0.95, "rev-vdW-DF2": -0.56, "RPBE": 0.72, "ωB97M-V": -0.95}, "agreement": "The slab's 4 methods with dispersion agree on the sign, and span 0.39 eV, or 42% of r²SCAN+rVV10's value. RPBE, without dispersion, has the opposite sign to r²SCAN+rVV10.", "zero_point_term_to_add_eV": {"r²SCAN+rVV10": 0.12}}, {"quantity": "reaction energy", "definition": "The energy of the products apart less that of the reactants apart. It's negative where the step releases energy. The surface after was relaxed from this path's end, and may not be in its lowest form.", "eV": {"r²SCAN+rVV10": 0.23, "HSE06-D3(BJ)": 0.17, "rev-vdW-DF2": 0.22, "RPBE": 0.39, "ωB97M-V": 0.18}, "agreement": "The slab's 4 methods with dispersion agree on the sign, and span 0.06 eV, or 26% of r²SCAN+rVV10's value. RPBE, without dispersion, has the same sign as r²SCAN+rVV10.", "zero_point_term_to_add_eV": {"r²SCAN+rVV10": 0.02}}, {"quantity": "reaction energy before anything leaves", "definition": "The energy of the path's end less that of the reactants apart.", "eV": {"r²SCAN+rVV10": -1.27, "HSE06-D3(BJ)": -1.49, "rev-vdW-DF2": -1.19, "RPBE": -0.78, "ωB97M-V": -1.21}, "agreement": "The slab's 4 methods with dispersion agree on the sign, and span 0.30 eV, or 24% of r²SCAN+rVV10's value. RPBE, without dispersion, has the same sign as r²SCAN+rVV10.", "zero_point_term_to_add_eV": {"r²SCAN+rVV10": 0.08}}, {"quantity": "desorption energy of what leaves", "definition": "The energy of the products apart less that of the path's end. It includes the surface's relaxation afterwards, and no barrier to it was searched for.", "eV": {"r²SCAN+rVV10": 1.5, "HSE06-D3(BJ)": 1.66, "rev-vdW-DF2": 1.41, "RPBE": 1.17, "ωB97M-V": 1.39}, "agreement": "The slab's 4 methods with dispersion agree on the sign, and span 0.27 eV, or 18% of r²SCAN+rVV10's value. RPBE, without dispersion, has the same sign as r²SCAN+rVV10.", "zero_point_term_to_add_eV": {"r²SCAN+rVV10": -0.06}}, {"quantity": "energy of the deepest bound state that a separate search found", "definition": "From the reactants apart. The potential proposed it, and DFT relaxed it. The way into it wasn't calculated. In it the exchange is done, and the molecule that is to leave is still adsorbed. It has the bonds Hf103–F131 2.10, Hf112–C142 2.19, F129–Al133 1.87, F131–Al133 1.80, Al133–C134 1.93 and Al133–C138 1.93 Å.", "eV": {"r²SCAN+rVV10": -1.72, "HSE06-D3(BJ)": -1.82, "rev-vdW-DF2": -1.35, "RPBE": -0.11, "ωB97M-V": -1.74}, "agreement": "The slab's 4 methods with dispersion agree on the sign, and span 0.47 eV, or 27% of r²SCAN+rVV10's value. RPBE, without dispersion, has the same sign as r²SCAN+rVV10."}, {"quantity": "rise from that state", "definition": "The energy of the leaving gas and the surface after the step, less that state's. It is the leaving molecule's desorption (with any later settling of the surface), after the exchange, from the most strongly bound state that a separate search found. It matters only if the molecule reaches that state. The other values count from the path's own states.", "eV": {"r²SCAN+rVV10": 1.95, "HSE06-D3(BJ)": 1.99, "rev-vdW-DF2": 1.57, "RPBE": 0.5, "ωB97M-V": 1.92}, "agreement": "The slab's 4 methods with dispersion span 0.42 eV, or 22% of r²SCAN+rVV10's value."}], "rate_constants": {"about": "log₁₀ of rates in s⁻¹ over one saddle at one site, by harmonic transition-state theory. Each takes its method's energies, and r²SCAN+rVV10's quantum vibrations of the atoms that the zero-point terms cover, with those under 50 cm⁻¹ raised to that. The spread is that of the methods with dispersion. It isn't the whole error, since tunnelling, other paths, anharmonic motion and the other atoms' entropy are left out. None is given where a barrier is too low for the theory, or from a molecule that the method binds by under 3kT. They haven't been checked against measurements, and aren't rates of growth or etching.", "tables": [{"of": "From the gas over the saddle. It's for a free site and an ideal gas at 1 Torr, and holds while adsorbed molecules mostly desorb again. None is given where they would mostly fill the site. The products lie above this saddle, so the whole step can be far slower.", "rates": [{"celsius": 150, "log10_per_second": {"r²SCAN+rVV10": 3.3, "HSE06-D3(BJ)": 4.1, "rev-vdW-DF2": 1.2, "RPBE": -10.2, "ωB97M-V": 3.5}, "spread_in_decades": 2.9}, {"celsius": 250, "log10_per_second": {"r²SCAN+rVV10": 2.5, "HSE06-D3(BJ)": 3.2, "rev-vdW-DF2": 0.8, "RPBE": -8.4, "ωB97M-V": 2.7}, "spread_in_decades": 2.4}, {"celsius": 350, "log10_per_second": {"r²SCAN+rVV10": 2.0, "HSE06-D3(BJ)": 2.6, "rev-vdW-DF2": 0.6, "RPBE": -7.2, "ωB97M-V": 2.1}, "spread_in_decades": 2.0}]}, {"of": "From the adsorbed complex over the saddle. The molecule can desorb instead, so this doesn't rank gases by how readily they react. The products lie above this saddle, so the whole step can be far slower. In rev-vdW-DF2 another of the path's rises is larger, so there the step can be slower than this.", "rates": [{"celsius": 150, "log10_per_second": {"r²SCAN+rVV10": 7.9, "HSE06-D3(BJ)": 8.2, "rev-vdW-DF2": 9.9, "RPBE": null, "ωB97M-V": 7.6}, "spread_in_decades": 2.3}, {"celsius": 250, "log10_per_second": {"r²SCAN+rVV10": 8.9, "HSE06-D3(BJ)": 9.2, "rev-vdW-DF2": 10.6, "RPBE": null, "ωB97M-V": 8.7}, "spread_in_decades": 1.9}, {"celsius": 350, "log10_per_second": {"r²SCAN+rVV10": 9.7, "HSE06-D3(BJ)": 9.9, "rev-vdW-DF2": 11.1, "RPBE": null, "ωB97M-V": 9.5}, "spread_in_decades": 1.6}]}, {"of": "Backwards from the path's end over the saddle. The molecule can desorb instead, so this doesn't rank gases by how readily they react.", "rates": [{"celsius": 150, "log10_per_second": {"r²SCAN+rVV10": 2.6, "HSE06-D3(BJ)": 0.7, "rev-vdW-DF2": 1.4, "RPBE": -5.1, "ωB97M-V": 3.4}, "spread_in_decades": 2.7}, {"celsius": 250, "log10_per_second": {"r²SCAN+rVV10": 4.5, "HSE06-D3(BJ)": 2.9, "rev-vdW-DF2": 3.5, "RPBE": -1.8, "ωB97M-V": 5.1}, "spread_in_decades": 2.2}, {"celsius": 350, "log10_per_second": {"r²SCAN+rVV10": 5.7, "HSE06-D3(BJ)": 4.5, "rev-vdW-DF2": 4.9, "RPBE": 0.5, "ωB97M-V": 6.3}, "spread_in_decades": 1.8}]}]}, "notes": ["Where two minima follow each other on the path, the saddle between them wasn't located. They can differ in conformation or in bonding.", "The bond Al133–F131 is already made at the path's start, so the reagent is chemically bound there, and any barrier to that bond's forming is unknown."], "states": {"about": "All of these are r²SCAN+rVV10's, unless a key names another method. An atom's number is its place in the cell, and a bonded neighbour is any atom within about 1.3 times the sum of the covalent radii, which at a saddle can be a mere contact. Energies count from the surface before the step, with any arriving gas far away. An imaginary wavenumber is from DFT's curvature along a direction that the optimiser's model gave, so its size is a lower limit. Stiff vibrations are the harmonic ones above 1300 cm⁻¹, of the atoms around the reacting bonds alone. A slab's gap and edges are those of the whole thin slab at its k-points, surface states and underside included, so they aren't the material's own. Where a molecule has no bound empty level, its LUMO is a state of its box. The dipole is the whole cell's, and is positive where its positive end is on top.", "in_order": [{"state": "the surface before the step", "is": "a minimum", "lengths_Å": {"F131–Hf112": 1.89}, "bonded_neighbours_Å": {"Hf112": "F131 1.89, F102 2.18, F119 2.21, F122 2.32, F116 2.42, O109 2.02, O89 2.15, O86 2.17", "F131": "Hf112 1.89"}, "bader_charges_e": {"Hf112": 2.82, "F131": -0.67}, "gap_eV": {"r²SCAN+rVV10": 5.26, "HSE06-D3(BJ)": 6.45}, "band_edges_from_the_vacuum_eV": {"r²SCAN+rVV10": {"highest_filled": -9.73, "lowest_empty": -4.48}, "HSE06-D3(BJ)": {"highest_filled": -10.62, "lowest_empty": -4.17}}, "dipole_e_Å": 0.02}, {"state": "the arriving gas", "is": "a molecule of AlC₃H₉", "lengths_Å": {"Al133–C142": 1.95}, "bonded_neighbours_Å": {"Al133": "C134 1.95, C138 1.95, C142 1.95", "C142": "H145 1.09, H143 1.09, H144 1.10, Al133 1.95"}, "bader_charges_e": {"Al133": 2.35, "C142": -0.75}, "homo_lumo_gap_eV": {"r²SCAN+rVV10": 5.76, "HSE06-D3(BJ)": 6.42}}, {"state": "the adsorbed complex", "is": "a minimum off the path, the lowest that was found with the gas whole, which may lie at another site", "energy_eV": -0.92, "lengths_Å": {"Al133–C142": 2.31, "Al133–F126": 1.84, "C142–Hf112": 2.33}, "bonded_neighbours_Å": {"Hf112": "O109 2.12, O86 2.13, O89 2.18, F131 2.12, F122 2.20, F102 2.24, F119 2.28, C142 2.33", "F126": "Al133 1.84, Hf105 2.10", "Al133": "F126 1.84, C134 1.93, C138 1.94, C142 2.31", "C142": "H145 1.09, H143 1.09, H144 1.09, Al133 2.31, Hf112 2.33"}, "bader_charges_e": {"Hf112": 2.74, "F126": -0.84, "Al133": 2.41, "C142": -0.64, "sum over the atoms from the gas": 0.32}, "gap_eV": {"r²SCAN+rVV10": 3.02, "HSE06-D3(BJ)": 4.01}, "dipole_e_Å": 0.48, "other_bonds_since_the_reactants": "Hf104–F127, Hf104–F131 and F126–Al133 formed, and Hf108–F126 parted"}, {"state": "the path's start", "is": "a minimum", "energy_eV": -0.8, "lengths_Å": {"C142–Hf112": 3.79, "Al133–F131": 1.99, "Al133–C142": 1.98, "F131–Hf112": 1.96}, "bonded_neighbours_Å": {"Hf112": "F131 1.96, F102 2.18, F119 2.20, F122 2.28, F116 2.45, O109 2.00, O89 2.10, O86 2.12", "F131": "Hf112 1.96, Al133 1.99", "Al133": "C138 1.96, C134 1.97, C142 1.98, F131 1.99", "C142": "H145 1.09, H144 1.10, H143 1.10, Al133 1.98"}, "bader_charges_e": {"Hf112": 2.84, "F131": -0.78, "Al133": 2.41, "C142": -0.71, "sum over the atoms from the gas": 0.05}, "gap_eV": {"r²SCAN+rVV10": 1.38, "HSE06-D3(BJ)": 2.3}, "dipole_e_Å": -0.32}, {"state": "intermediate 1", "is": "a minimum", "energy_eV": -0.55, "lengths_Å": {"C142–Hf112": 2.32, "Al133–F131": 1.78, "Al133–C142": 2.3, "F131–Hf112": 2.12}, "other_bonds_since_the_reactants": "Hf106–F125 and Hf107–F124 parted"}, {"state": "the saddle", "is": "a saddle", "energy_eV": -0.44, "lengths_Å": {"C142–Hf112": 2.27, "Al133–F131": 1.76, "Al133–C142": 2.78, "F131–Hf112": 2.12}, "angles_deg": {"Al133–C142–Hf112": 88, "F131–Hf112–C142": 70, "C142–Al133–F131": 63, "Hf112–F131–Al133": 131}, "imaginary_wavenumber_per_cm": 68, "bonded_neighbours_Å": {"Hf112": "O109 2.02, O89 2.35, O86 2.42, F131 2.12, F119 2.14, F122 2.30, F116 2.33, F102 2.34, C142 2.27", "F131": "Al133 1.76, Hf112 2.12", "Al133": "F131 1.76, C138 1.93, C134 1.93", "C142": "H145 1.09, H144 1.10, H143 1.10, Hf112 2.27"}, "bader_charges_e": {"Hf112": 2.69, "F131": -0.85, "Al133": 2.41, "C142": -0.44}, "gap_eV": {"r²SCAN+rVV10": 3.35, "HSE06-D3(BJ)": 4.28}, "dipole_e_Å": 0.47, "other_bonds_since_the_reactants": "Hf106–F125 and Hf107–F124 parted"}, {"state": "the path's end", "is": "a minimum", "energy_eV": -1.27, "lengths_Å": {"C142–Hf112": 2.14, "Al133–F131": 1.85, "Al133–C142": 3.98, "F131–Hf112": 2.05}, "bonded_neighbours_Å": {"Hf112": "F131 2.05, F122 2.08, F119 2.09, F116 2.37, O109 2.05, C142 2.14", "F131": "Al133 1.85, Hf112 2.05", "Al133": "F129 1.82, F131 1.85, C134 1.93, C138 1.94", "C142": "H145 1.09, H143 1.09, H144 1.10, Hf112 2.14"}, "bader_charges_e": {"Hf112": 2.66, "F131": -0.83, "Al133": 2.46, "C142": -0.49}, "gap_eV": {"r²SCAN+rVV10": 2.83, "HSE06-D3(BJ)": 3.78}, "dipole_e_Å": 0.29, "other_bonds_since_the_reactants": "F129–Al133 formed, and O86–Hf112, O89–Hf112, F102–Hf112, Hf106–F125, Hf107–F124 and Hf108–F126 parted"}, {"state": "the surface after the step", "is": "a minimum", "lengths_Å": {"C142–Hf112": 2.19}, "stiff_vibrations_per_cm": [1420, 1426, 2989, 3074, 3120], "bonded_neighbours_Å": {"Hf112": "O109 2.01, O89 2.18, O86 2.22, F102 2.18, F119 2.21, F122 2.33, F116 2.37, C142 2.19", "C142": "H144 1.09, H143 1.09, H145 1.10, Hf112 2.19"}, "bader_charges_e": {"Hf112": 2.67, "C142": -0.5}, "gap_eV": {"r²SCAN+rVV10": 3.06, "HSE06-D3(BJ)": 4.01}, "band_edges_from_the_vacuum_eV": {"r²SCAN+rVV10": {"highest_filled": -7.38, "lowest_empty": -4.31}, "HSE06-D3(BJ)": {"highest_filled": -8.01, "lowest_empty": -4.0}}, "dipole_e_Å": 0.14}, {"state": "the leaving gas", "is": "a molecule of AlC₂H₆F", "lengths_Å": {"Al133–F131": 1.66}, "bonded_neighbours_Å": {"F131": "Al133 1.66", "Al133": "F131 1.66, C134 1.94, C138 1.94"}, "bader_charges_e": {"F131": -0.89, "Al133": 2.41}, "homo_lumo_gap_eV": {"r²SCAN+rVV10": 6.15, "HSE06-D3(BJ)": 6.69}}]}, "structures": {"about": "Positions in Å of the reacting groups and the atoms that hold them, with the vacuum along +z. The minima and saddles are r²SCAN+rVV10's. The slab is periodic in its plane, so two bonded atoms may be printed a cell apart.", "the path's start": "Hf112 -1.42 3.28 14.98; F129 1.75 4.42 16.26; F131 -1.00 3.96 16.77; Al133 -1.40 3.55 18.68; C134 -2.85 4.86 18.90; H135 -3.20 4.93 19.93; H136 -2.52 5.87 18.62; H137 -3.73 4.63 18.29; C138 0.36 3.93 19.45; H139 0.35 3.89 20.55; H140 1.13 3.23 19.12; H141 0.70 4.94 19.19; C142 -1.86 1.64 18.37; H143 -1.09 1.13 17.78; H144 -1.91 1.10 19.32; H145 -2.83 1.48 17.89", "the saddle": "Hf112 -1.46 3.31 15.32; F129 1.94 4.58 16.29; F131 -0.50 4.46 16.82; Al133 0.23 4.00 18.35; C134 -0.42 5.29 19.63; H135 -0.43 4.89 20.65; H136 0.23 6.17 19.64; H137 -1.43 5.64 19.40; C138 1.59 2.67 18.62; H139 1.43 2.15 19.57; H140 1.67 1.91 17.84; H141 2.57 3.16 18.69; C142 -1.82 2.40 17.37; H143 -0.89 2.02 17.82; H144 -2.26 3.18 18.01; H145 -2.52 1.56 17.42", "the path's end": "Hf112 -1.59 3.21 16.07; F129 1.88 4.75 16.33; F131 -0.48 4.45 17.26; Al133 1.19 4.63 18.01; C134 1.35 6.32 18.93; H135 1.50 6.18 20.01; H136 2.22 6.88 18.56; H137 0.48 6.96 18.80; C138 1.75 2.90 18.67; H139 1.29 2.66 19.63; H140 1.55 2.06 18.00; H141 2.83 2.90 18.85; C142 -1.94 2.19 17.92; H143 -1.00 1.76 18.29; H144 -2.30 2.92 18.66; H145 -2.69 1.40 17.83", "the deeper bound state": "O86 -0.18 2.65 13.35; O89 -3.01 3.78 13.59; F102 -0.06 5.03 14.54; Hf103 4.50 3.30 14.72; O109 -2.22 1.59 14.75; Hf112 -1.42 3.40 15.07; F116 -2.41 5.49 15.37; F119 0.37 2.32 15.72; F122 -3.53 3.40 15.88; F129 1.69 4.73 16.36; F131 3.84 3.57 16.70; Al133 2.58 4.11 17.87; C134 3.19 5.63 18.90; H135 3.20 6.57 18.35; H136 2.55 5.77 19.78; H137 4.20 5.46 19.27; C138 1.81 2.49 18.60; H139 2.58 2.03 19.24; H140 0.94 2.67 19.22; H141 1.54 1.73 17.87; C142 -1.26 3.70 17.24; H143 -0.29 4.08 17.55; H144 -2.04 4.34 17.65; H145 -1.37 2.71 17.70"}, "notes_on_the_results": {"doubts": ["In the adsorbed complex, from which the barrier counts, F131 has swung 2.7 Å aside to bridge to Hf104, and a CH₃ already bridges to the reacting atom, with its Al–C bond 18% longer than in the gas. The barrier includes undoing both. No path straight on from that complex was calculated, so the exchange may be easier. In rev-vdW-DF2 and RPBE the path's start lies below that complex. "]}, "run_times": ["search for a molecule's low forms with the learned potential OrbMol-v2, 2 runs (10 to 13 atoms): 18 s each on 8 vCPUs (AMD EPYC).", "search for the step's paths with the learned potential PET-MAD and D3(BJ) (145 atoms): 12,028 s on 16 vCPUs (AMD EPYC).", "r²SCAN+rVV10 relaxation, with the learned potential PET-MAD choosing the steps, 15 runs (132 to 145 atoms): 49 to 600 s each on 16 vCPUs (AMD EPYC, AMD EPYC 9755, Intel Xeon).", "r²SCAN+rVV10 single point, with a search for lower electronic states, 19 runs (132 to 145 atoms): 105 to 325 s each on 16 vCPUs (AMD EPYC, AMD EPYC 9755, Intel Xeon).", "r²SCAN+rVV10 relaxation of a molecule in the DFT code, with the learned potential PET-MAD choosing the steps, 3 runs (10 to 13 atoms): 21 to 46 s each on 8 vCPUs (AMD EPYC).", "r²SCAN+rVV10 single point of a molecule in the DFT code, with a search for lower electronic states, 5 runs (10 to 13 atoms): 26 to 51 s each on 8 vCPUs (AMD EPYC).", "r²SCAN+rVV10 search for saddles and their ends in the DFT code, with the learned potential PET-MAD choosing the steps (145 atoms): 4,232 s on 16 vCPUs (AMD EPYC).", "rev-vdW-DF2 single point of a molecule in the DFT code, with a search for lower electronic states, 4 runs (10 to 13 atoms): 19 to 33 s each on 8 vCPUs (AMD EPYC).", "RPBE single point of a molecule in the DFT code, with a search for lower electronic states, 4 runs (10 to 13 atoms): 11 to 19 s each on 8 vCPUs (AMD EPYC).", "HSE06-D3(BJ) single point of a molecule in the DFT code, with a search for lower electronic states, 4 runs (10 to 13 atoms): 29 to 46 s each on 8 vCPUs (AMD EPYC).", "ωB97M-V single point of a molecule in the DFT code, with a search for lower electronic states, 2 runs (10 to 13 atoms): 66 to 118 s each on 8 vCPUs (AMD EPYC).", "rev-vdW-DF2 single point, with a search for lower electronic states, 5 runs (132 to 145 atoms): 56 to 159 s each on 16 vCPUs (AMD EPYC, AMD EPYC 9755).", "RPBE single point, with a search for lower electronic states, 5 runs (132 to 145 atoms): 46 to 128 s each on 16 vCPUs (AMD EPYC, AMD EPYC 9755, Intel Xeon).", "HSE06-D3(BJ) single point, with a search for lower electronic states, 3 runs (132 to 135 atoms): 23 to 28 s each on one H200.", "ωB97M-V single point, with a search for lower electronic states, 3 runs (132 to 135 atoms): 51 to 64 s each on one H200.", "rev-vdW-DF2 single points on 4 structures in the DFT code, with a search for lower electronic states (145 atoms): 603 s on 16 vCPUs (AMD EPYC).", "RPBE single points on 4 structures in the DFT code, with a search for lower electronic states (145 atoms): 333 s on 16 vCPUs (AMD EPYC).", "HSE06-D3(BJ) single points on 4 structures in the DFT code, with a search for lower electronic states (145 atoms): 93 s on one H200.", "ωB97M-V single points on 4 structures in the DFT code, with a search for lower electronic states (145 atoms): 220 s on one H200.", "r²SCAN+rVV10 force constants by finite differences in the DFT code, 6 runs (132 to 145 atoms): 227 to 2,731 s each on 16 vCPUs (AMD EPYC, AMD EPYC 9755, Intel Xeon).", "r²SCAN+rVV10 force constants by finite differences in the DFT code, 2 runs (10 to 13 atoms): 390 to 507 s each on 8 vCPUs (AMD EPYC).", "search for bound states with the learned potential PET-MAD and D3(BJ) (145 atoms): 455 s on 16 vCPUs (AMD EPYC).", "HSE06-D3(BJ) single point, with a search for lower electronic states, 2 runs (145 atoms): 28 s each on one H100.", "ωB97M-V single point, with a search for lower electronic states, 2 runs (145 atoms): 66 s each on one H100.", "search for low forms with the learned potential PET-MAD and D3(BJ) (135 atoms): 1,176 s on 16 vCPUs (Intel Xeon).", "r²SCAN+rVV10 relaxation of a molecule in the DFT code, with the learned potential OrbMol-v2 choosing the steps, 2 runs (10 to 13 atoms): 20 to 28 s each on 16 vCPUs (AMD EPYC).", "a run of the DFT code that needed more memory, 2 runs (10 to 13 atoms): 31 to 49 s each on 8 vCPUs (AMD EPYC).", "ωB97M-V single point of a molecule in the DFT code, with a search for lower electronic states, 2 runs (10 to 13 atoms): 19 s each on one H200."]}